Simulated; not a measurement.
{"formula": "V9Ir", "space_group": "C2/m", "property": "relaxed structure and formation energy", "method": {"name": "r²SCAN", "program": "dft", "known_error": "On alloys and other crystals with few anions or none in our tests, it missed measured formation enthalpies by 0.05 eV per atom and volumes by 1.5% on average. Its competing phases and elements may have used one too. Put on one zero, their energies agreed within 0.13 meV per atom in nine of ten, but about one magnetic run in fifty ended in another state."}, "notes": ["A learned potential took the relaxation's first steps, and DFT finished it. No distortion of lower symmetry was looked for, except any that an order of spins or orbitals brings, so the crystal may be unstable against one.", "The values with spin–orbit coupling rest on a further run, with no atom moved. All the others leave it out.", "The hull is built from a list of measured and predicted phases of these elements, in the same method. Most of those were relaxed by a learned potential and then loosely by DFT, which in a few left the potential's cell as it was.", "In our tests the cohesive energies of 22 transition metals missed by 0.4 eV per atom on average, and a compound carries its elements' errors in proportion.", "The states at the Fermi level are averaged over about 0.1 eV.", "A label such as V1 counts that element's sites, in the structure's order.", "The formation energy is relative to bcc V and fcc Ir.", "Our list of phases has no other structure of this formula, so none was compared."], "values": {"formation_energy_eV_per_atom": -0.249, "energy_above_hull_meV_per_atom": 0, "cohesive_energy_eV_per_atom": 5.17, "band_gap_eV": 0.0, "states_at_fermi_level_per_eV_per_atom": 1.15, "unenhanced_sommerfeld_coefficient_mJ_per_K2_per_mol_of_atoms": 2.71, "density_g_per_cm3": 8.17, "volume_Å3_per_atom": 13.23, "magnetic_order": "none", "formation_energy_with_spin_orbit_eV_per_atom": -0.252, "band_gap_with_spin_orbit_eV": 0.0, "states_at_fermi_level_with_spin_orbit_per_eV_per_atom": 1.16, "dimensions_of_bonding": 3, "is_polar": false, "nearest_neighbours_Å": {"V–V": 2.51, "V–Ir": 2.58}, "neighbours": {"V1": "12 V (6 at 2.58 to 2.59 and 6 at 2.98 to 3.00 Å) and 2 Ir at 2.58 Å", "V2": "13 V (8 at 2.51 to 2.59 and 5 at 2.96 to 2.98 Å) and 1 Ir at 3.01 Å", "V3": "13 V at 2.52 to 3.00 Å and 1 Ir at 2.59 Å", "V4": "12 V at 2.51 to 3.04 Å and 2 Ir at 2.61 Å", "V5": "12 V at 2.52 to 2.98 Å and 2 Ir at 3.00 Å", "Ir": "14 V (8 at 2.58 to 2.61 and 6 at 3.00 to 3.01 Å)"}, "lowest_mixture_of_other_formulas": [{"formula": "V11Ir", "space_group": "Immm", "share_of_atoms": 0.6, "formation_energy_eV_per_atom": -0.209, "structure_is_by_analogy": true}, {"formula": "V7Ir", "space_group": "I4/mmm", "share_of_atoms": 0.4, "formation_energy_eV_per_atom": -0.31, "structure_is_from": "Alexandria"}], "energy_above_that_mixture_meV_per_atom": 0}, "structure": {"cell": {"a": 12.595, "b": 4.237, "c": 5.163, "beta": 106.27}, "sites": [["V", "2a", 0, 0, 0], ["V", "4i", 0.2029, 0, 0.3009], ["V", "4i", 0.2028, 0, 0.8027], ["V", "4i", 0.3981, 0, 0.6019], ["V", "4i", 0.4003, 0, 0.0942], ["Ir", "2c", 0, 0, 0.5]], "relaxed_in": "r²SCAN", "before_relaxation": {"source": "a guess, made by putting other elements into another crystal's structure, and relaxing or resizing it with learned potentials", "space_group": "C2/m", "cell": {"a": 12.632, "b": 4.233, "c": 5.148, "beta": 106.07}, "sites": [["V", "2a", 0, 0, 0], ["V", "4i", 0.2023, 0, 0.3003], ["V", "4i", 0.2027, 0, 0.8032], ["V", "4i", 0.3984, 0, 0.6039], ["V", "4i", 0.4005, 0, 0.0956], ["Ir", "2c", 0, 0, 0.5]]}}, "notes_on_the_results": {"notes": ["The relaxed crystal is itself among the listed phases, one built by analogy with a form of V₄Ru₅Ir.", "No lower state came from starting with parallel or opposed spins. The first, coarse run had moments, which died in the relaxation."]}, "run_times": {"relaxation_and_ground_state": ["The learned potential PET-OMat, first guess at the structure, which DFT may not use (10 atoms): 10 s on 4 vCPUs (Intel Xeon).", "r²SCAN single point, 2 runs (10 atoms): 12 s (240 k-points, light settings) and 17 s (72 k-points, spin-polarised) on 4 vCPUs (AMD EPYC).", "r²SCAN single point, 19 runs (10 atoms): from 7 s to 17 s (both of those: 240 k-points, spin-polarised, light settings) on 16 vCPUs (AMD EPYC), summing to 3.8 min.", "r²SCAN relaxation, 3 runs (10 atoms): from 22 s (768 k-points, 5 steps) to 36 s (315 k-points, spin-polarised, 6 steps) on 16 vCPUs (AMD EPYC), summing to 92 s.", "r²SCAN single point with band energies (10 atoms, 360 k-points, bands at 432 k-points): 15 s on 16 vCPUs (AMD EPYC).", "r²SCAN single point with density of states (10 atoms, 147 k-points, 1,176-point k-mesh for the density of states): 8 s on 16 vCPUs (AMD EPYC).", "r²SCAN+SOC single point with density of states (10 atoms, 147 k-points, 1,176-point k-mesh for the density of states): 30 s on 16 vCPUs (AMD EPYC).", "Together these used 1.7 vCPU-hours."]}}